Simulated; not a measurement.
{"formula": "La2Si2O7", "space_group": "P1", "property": "point defect", "of": {"defect": "interstitial La"}, "method": {"name": "HSE06 supercell at one k-point, with the atoms held where r²SCAN left them after a search in PBEsol, and corrected for its size", "program": "VASP 6.6.1, with our DFT code for the band gap and the permittivities, and pydefect 0.10.1 for the correction"}, "notes": ["Charges from +3 to −1 were calculated, in a supercell of 66 atoms whose images lie 9.6 Å apart. There, at one mean-value k-point, away from Γ, VASP relaxed 17 defect structures with PBEsol, and then, with r²SCAN, the best at each charge that the defect held. A relaxation stops, often at its first step in the second functional, once it is predicted to gain under 4 meV more in the first or 8 meV in the second, and that gain is counted. One that runs out of steps may have up to 50 meV left. The size correction (after Kumagai and Oba) uses a static permittivity of 11.5 to 14.9 by axis.", "VASP then ran HSE06 on five of the defect's structures and on the perfect cell, with the atoms held. Those are the states that were stable in r²SCAN or might become so, with any other spin that lay lowest in PBEsol but that neither of the two could hold, and the hybrid hasn't tested any other charge. The valence-band top is the perfect cell's highest level, moved by r²SCAN's step from its k-point to the true top, and the gap of 6.2 eV is HSE06's by our DFT code.", "Where La has a partly filled d or f shell, its levels are less sure, since its structures and spins come from semilocal functionals, and a hybrid too can misplace such a shell. Much of the conduction-band bottom lies on La, whose 4f levels r²SCAN misplaces, so the defect's levels are less sure than usual.", "Each charge's spin was chosen at a k-point that splits degenerate levels, and in PBEsol unless another came close there, so a higher one may be the true one. Only its likeliest places were calculated, so a lower one may have been missed. Only the nearest neighbours are listed, so longer bonds may be left out.", "The remaining notes are on the crystal's structure and ground state.", "The gap in r²SCAN is typically 20 to 30% too narrow, by our tests."], "caution": "Some of these results are doubtful; see the notes after them.", "structure": {"cell": {"a": 6.768, "b": 6.952, "c": 6.988, "alpha": 63.68, "beta": 88.03, "gamma": 88.82}, "sites": [["La", "1a", 0, 0, 0], ["La", "1a", 0.0624, 0.5271, 0.481], ["La", "1a", 0.3081, 0.003, 0.4921], ["La", "1a", 0.5745, 0.4412, 0.8538], ["Si", "1a", 0.1111, 0.4818, 0.9661], ["Si", "1a", 0.4614, 0.8725, 0.0539], ["Si", "1a", 0.5766, 0.4371, 0.3561], ["Si", "1a", 0.8082, 0.0183, 0.497], ["O", "1a", 0.0267, 0.6077, 0.0987], ["O", "1a", 0.2397, 0.6227, 0.7421], ["O", "1a", 0.2565, 0.2794, 0.0967], ["O", "1a", 0.3138, 0.9631, 0.857], ["O", "1a", 0.3205, 0.8202, 0.2652], ["O", "1a", 0.3667, 0.3552, 0.4779], ["O", "1a", 0.5556, 0.6257, 0.107], ["O", "1a", 0.6385, 0.0407, 0.01], ["O", "1a", 0.6437, 0.8488, 0.6441], ["O", "1a", 0.6755, 0.2317, 0.3233], ["O", "1a", 0.7085, 0.5079, 0.4982], ["O", "1a", 0.9316, 0.3906, 0.874], ["O", "1a", 0.9541, 0.9165, 0.3747], ["O", "1a", 0.9636, 0.1155, 0.6073]], "relaxed_in": "r²SCAN", "starting_structure": "a guess, made by putting other elements into another crystal's structure, and relaxing or resizing it with learned potentials"}, "values": {"host_band_gap_eV": 6.16, "stable_charges": null, "transition_levels": [{"charges": "+3/+2", "above_valence_band_eV": 4.59, "below_conduction_band_eV": 1.57}, {"charges": "+2/0", "above_valence_band_eV": null, "below_conduction_band_eV": null}, {"charges": "0/-1", "above_valence_band_eV": null, "below_conduction_band_eV": null}]}, "ground_state": {"method": "r²SCAN", "program": "our DFT code", "energy_above_hull_meV_per_atom": 18, "magnetic_order": "none"}, "notes_on_the_results": {"notes": ["The study in r²SCAN has these doubts. At a charge of +1 the search missed a lower structure, that of the next charge, so its energy and levels aren't settled. The hybrid ran only on its structures, so a level beside a charge of +1 isn't settled here either.", "A carrier that is widely spread in r²SCAN isn't shown to be localised in the hybrid. In so small a cell its exchange with itself and the size correction then make its level too deep, so that isn't settled.", "As the Fermi level rises through the gap, the defect's charge seems to go from +3 to +2, then 0, then −1. (+3/+2) lies 4.59 eV above the valence-band top and 1.57 eV below the conduction-band bottom. (+2/0) isn't settled, and came out 4.68 eV above the valence-band top and 1.48 eV below the conduction-band bottom. It takes more than one electron at once (negative U), and there the charge +1 lies 0.34 eV higher. (0/−1) isn't settled, and came out 5.76 eV above the valence-band top and 0.40 eV below the conduction-band bottom.", "Counting from the valence-band top, the study from r²SCAN's energies, in the same gap, has (+3/+2) at 4.48 eV; (+2/0) at 4.52 eV; (0/−1) at 6.00 eV. Not all of that study's levels are settled.", "At a charge of +3, it has 7 O at 2.33 to 2.60 Å and 1 Si at 2.73 Å, and one Si atom has moved 1.1 Å away from it. At a charge of +2, with one unpaired electron and 53% of the atoms' spin on one La, it has 7 O at 2.38 to 2.58 Å and 1 Si at 2.72 Å, and one Si atom has moved 1.1 Å away from it. At a charge of 0, with one unpaired electron and 80% of the atoms' spin on two La, it has 6 O at 2.44 to 2.79 Å, 2 Si at 2.85 to 2.96 Å and 1 La at 2.92 Å, and one O atom has moved 1.0 Å away from it. At a charge of −1, with two unpaired electrons and 63% of the atoms' spin on three La, it has 7 O at 2.45 to 2.93 Å, 2 Si at 2.85 to 2.99 Å and 1 La at 2.97 Å, and one O atom has moved 1.1 Å away from it.", "In r²SCAN another spin lay about as low at a charge of −1. The hybrid may not have been run with that spin, so such a charge may be more stable than it seems here.", "HSE06 often makes so wide a gap too narrow, by a few tenths of an eV or, in the widest, by over 2 eV, so levels may lie further from one edge or both than is given, and one just inside the true gap may be missed.", "The remaining notes are on the crystal's structure and ground state.", "The crystal lies 18 meV per atom above another structure of this formula, in space group P4_1."], "on_the_method": {"known_error": "This sort of defect wasn't checked systematically, but donors' levels deeper than 0.1 eV were 0.3 eV from measured ones on average, and anion vacancies' 0.5 eV."}}, "run_times": {"this_property": ["Our DFT code, r²SCAN single point (22 atoms, 36 k-points): 34 s on 4 vCPUs (Intel Xeon).", "Our DFT code, HSE06 single point with band energies (22 atoms, 3×3×3 k-mesh, bands at 2 k-points): 97 s on 16 vCPUs (AMD EPYC).", "Our DFT code, r²SCAN single point with band energies (22 atoms, 72 k-points, bands at 4 k-points): 18 s on 16 vCPUs (Intel Xeon).", "Our DFT code, r²SCAN DFPT Γ-point phonons, permittivity and Born charges with their ground state (22 atoms, 36 k-points, further k-points of its own for the field's response): 75 s on 16 vCPUs (AMD EPYC).", "pydefect, finite-size charge corrections, 25 runs: 2 to 4 s each on 4 vCPUs, summing to 56 s.", "Its runs, timed or not, include those on the perfect crystal, and the semilocal search for the defect's structures."]}}